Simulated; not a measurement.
{"material": "amorphous SiO₂/largely crystalline HfO₂ with an oxide layer of 50% Ac and 50% P", "family": "dipole layers between amorphous silica and largely crystalline hafnia", "design": {"dopant": "P", "codopant": "Ac", "share": 50}, "added_cations_1e14_per_cm2": {"Ac": 3.63, "P": 3.63}, "method": "Learned potentials made this structure. NEP89 quenched the two films, and PET-MAD relaxed them, and then, with every mass set to 25 u, melted the middle of the stack at 5000 K, held it at 3200 K for 4.5 ps, cooled it to 1400 K in 9 ps and then to 100 K, and relaxed it. r²SCAN at 500 eV (PAW, Γ point, dipole correction) then relaxed it for up to 12 steps, towards 0.12 eV/Å. Atoms tagged 0 stayed where the potentials put them, and those tagged 2 moved as one body. The undoped stacks' and crystalline oxides' values were calculated beforehand in the DFT code, with the same PAW files. A threshold shift is the vacuum step of a blank, which is the same stack with a layer of HfO₂, less this stack's. In trials with P alone, no chain of bonds joined the silica to the hafnia in 3 of 16 cells. The shift of such a cell is that of two separate faces with the oxide between them, and not of a bonded gate stack.", "check_against_measurements": "This method missed its check: for six elements, differences between mean shifts were 0.32 V off, where 0.25 was allowed and predicting no change gives 0.44. That supports a large change's direction, and not its size. The other quantities are unchecked. No measured shift was compared for Ac. No measured shift was compared for P.", "limits": "There is no silicon channel, gate metal or fixed charge, and the layer was put at the interface by hand. The potentials have no explicit long-range electrostatics. PET-MAD's energies favour large dipoles more than r²SCAN's do, so it probably exaggerates differences between layers. The slab's free faces can set its gap. The melt's height is fixed by an assumed volume for each oxide, which the added thickness mostly repeats.", "note": "This is one small glass. Its step scatters from glass to glass by 0.6 to 1.2 V, depending on the layer, so only the mean of many is a prediction. A state's shares are as the DFT code divides it among the atoms, and another division would give other shares.", "zero_of_the_shifts": "The blank only adds HfO₂ to HfO₂, which should shift nothing, yet its vacuum step lies 0.26 ± 0.05 V from that of the stack with no layer, for an unknown cause. So the zero of these shifts is unsure by about that much, and those from the blank were mostly more negative than the measured ones.", "threshold_shift_of_all_cells_V": {"mean": -0.328, "standard_error": 0.091, "cells": 127, "mean_from_the_stack_with_no_layer": -0.067}, "r2SCAN": {"vacuum_step_hafnia_less_silica_eV": -1.445, "slab_gap_eV": 3.902, "highest_filled_state_shares": {"Si": 0.04, "O": 0.94, "Hf": 0.0, "Ac": 0.02, "P": 0.0}, "lowest_empty_state_shares": {"Si": 0.0, "O": 0.43, "Hf": 0.57, "Ac": 0.0, "P": 0.0}, "threshold_shift_V": 0.072, "largest_force_left_eV_per_angstrom": 0.186, "dopants": {"Ac": {"effective_coordination_number": 5.57, "oxygen_bond_angstrom": 2.555, "share_of_its_oxygens_on_Si": 0.36, "share_of_its_oxygens_on_Hf": 0.45}, "P": {"effective_coordination_number": 3.95, "oxygen_bond_angstrom": 1.54, "share_of_its_oxygens_on_Si": 0.06, "share_of_its_oxygens_on_Hf": 0.62}}, "Si_O_Si_bridges": 44, "oxygens_on_one_Si": 8, "O_O_bonds": 0}, "structure_from_the_learned_potentials": {"cell_angstrom": [10.5, 10.5, 30.0], "elements": "Si Si Si O Si O Si O O O O Si Si Si Si O O Si O Si Si O O Si O Si O O Si O O Si O Si O Si Si O Si Si Si O O O O O O O O Si O O O O Si O O O O O O O O O O O O O O O O O O Hf Hf O O O O O O O O O Hf O O O O O O O O Hf O O O Hf O Hf O O Hf O Hf Hf Hf O O O Hf O O Hf Hf O O Hf O O Hf Hf O O O Hf Hf O O Hf Hf O Hf O O O O Hf Hf O O Hf O O Ac O P O P O Ac O O O O Ac O P O O O O O Ac O P O O", "tags": "101111000111011101011101101001101000010001110000010101001001000001010111211112112111222122212111221211221122222222112222112121111211212112121221111111111111111111111111", "positions_angstrom": [[3.534, 5.422, 13.165], [4.583, 10.281, 6.135], [4.49, 6.092, 10.501], [6.715, 10.288, 11.197], [6.964, 9.45, 12.572], [8.406, 3.802, 10.06], [7.96, 3.932, 8.52], [3.571, 0.845, 5.377], [2.392, 4.998, 7.639], [1.458, 2.32, 11.72], [5.716, 6.806, 9.704], [7.522, 6.524, 13.043], [2.43, 1.911, 5.894], [2.75, 1.344, 11.463], [5.031, 2.954, 10.43], [2.889, 0.859, 9.898], [4.439, 0.126, 7.738], [0.966, 3.666, 12.529], [9.932, 1.533, 7.393], [8.814, 4.924, 11.126], [7.576, 1.224, 11.111], [4.179, 6.521, 12.046], [4.771, 2.489, 8.915], [9.677, 8.386, 12.315], [4.866, 4.528, 10.542], [3.667, 1.329, 8.539], [3.148, 6.4, 9.703], [2.744, 3.464, 5.465], [8.448, 7.494, 6.691], [6.632, 7.817, 12.509], [2.893, 0.14, 12.511], [3.612, 7.319, 6.422], [0.584, 3.254, 14.063], [7.721, 10.218, 5.953], [0.664, 5.128, 5.773], [2.115, 6.365, 8.47], [6.062, 6.389, 8.16], [7.918, 1.671, 12.606], [2.249, 4.91, 6.014], [8.604, 1.15, 8.247], [9.87, 1.815, 5.789], [2.975, 6.569, 14.218], [10.114, 8.385, 10.738], [8.84, 6.257, 10.167], [9.361, 3.34, 5.452], [0.924, 1.578, 5.324], [7.606, 2.42, 8.062], [9.434, 7.773, 7.969], [8.337, 8.736, 5.651], [9.87, 7.288, 9.48], [4.711, 6.505, 7.3], [6.467, 2.384, 10.767], [7.852, 10.403, 7.566], [5.962, 10.025, 13.709], [9.651, 4.77, 6.195], [9.295, 4.494, 7.768], [0.714, 6.47, 9.215], [6.132, 10.405, 5.608], [3.072, 6.178, 5.366], [9.088, 6.959, 12.771], [4.128, 8.732, 5.836], [7.008, 7.414, 7.385], [8.808, 6.131, 5.861], [6.715, 4.896, 8.15], [2.352, 7.602, 7.431], [8.601, 9.501, 12.732], [8.712, 0.802, 5.21], [2.203, 4.723, 12.52], [2.51, 1.845, 7.521], [8.666, 0.974, 9.882], [7.524, 5.153, 12.133], [4.654, 4.386, 13.604], [8.71, 1.718, 24.717], [0.634, 5.391, 19.013], [0.251, 10.398, 20.307], [1.787, 7.009, 17.961], [4.837, 1.574, 21.209], [8.68, 3.469, 22.762], [4.988, 5.133, 21.01], [2.103, 1.487, 16.487], [1.026, 8.704, 24.79], [5.909, 10.402, 19.511], [8.632, 10.499, 19.826], [0.557, 4.909, 16.976], [4.835, 5.206, 23.247], [8.714, 8.71, 24.726], [8.677, 10.457, 22.77], [9.313, 8.449, 15.671], [5.954, 3.46, 22.95], [3.464, 1.711, 24.729], [8.683, 6.968, 22.761], [7.692, 5.105, 20.362], [0.71, 6.962, 22.961], [2.151, 6.087, 16.068], [10.153, 3.681, 19.04], [10.121, 5.324, 21.069], [3.466, 8.701, 24.717], [7.424, 6.959, 24.343], [7.274, 2.487, 20.367], [10.09, 5.214, 23.248], [2.621, 4.24, 15.761], [9.475, 6.747, 18.721], [7.419, 3.464, 24.343], [3.431, 6.94, 22.769], [6.145, 4.014, 19.494], [3.838, 0.011, 20.301], [10.09, 8.709, 23.26], [3.425, 10.463, 22.772], [3.426, 3.45, 22.763], [3.464, 5.197, 24.723], [10.091, 1.712, 23.255], [1.024, 1.712, 24.785], [1.021, 5.212, 24.781], [7.422, 10.461, 24.351], [5.293, 7.08, 20.441], [10.031, 1.708, 21.149], [0.702, 3.462, 22.964], [2.175, 10.458, 24.36], [6.275, 8.707, 24.774], [0.704, 10.459, 22.977], [3.168, 3.157, 20.635], [9.09, 3.49, 20.63], [6.269, 5.21, 24.772], [2.221, 1.398, 20.475], [8.711, 5.218, 24.714], [8.803, 6.927, 20.613], [7.046, 0.573, 20.877], [2.119, 9.348, 19.907], [7.078, 7.82, 20.203], [2.174, 6.954, 24.354], [1.979, 9.016, 17.917], [2.177, 4.689, 19.973], [4.834, 1.711, 23.253], [0.225, 9.871, 18.287], [6.272, 1.717, 24.776], [4.448, 3.145, 19.146], [10.039, 8.649, 21.086], [4.842, 8.705, 23.25], [1.008, 3.122, 15.962], [5.95, 10.461, 22.966], [7.507, 3.603, 17.867], [2.174, 3.458, 24.351], [5.956, 6.956, 22.952], [4.613, 8.776, 21.188], [5.925, 2.41, 13.828], [3.459, 0.346, 18.214], [0.115, 8.036, 15.002], [9.54, 2.63, 16.618], [3.475, 0.762, 16.694], [4.483, 7.925, 18.671], [8.511, 5.766, 16.431], [5.662, 5.848, 18.473], [3.323, 9.801, 16.148], [0.357, 8.574, 13.517], [4.178, 6.7, 16.513], [8.02, 9.573, 17.791], [4.619, 1.477, 16.051], [8.005, 2.629, 16.731], [1.368, 8.483, 15.769], [0.202, 6.493, 15.049], [6.463, 7.69, 17.032], [10.181, 4.412, 11.838], [7.276, 6.197, 14.567], [3.792, 8.946, 13.829], [4.096, 2.298, 11.612], [5.182, 7.054, 17.582], [7.496, 1.212, 16.921], [7.477, 3.34, 15.47]]}, "structure_after_r2SCAN": {"cell_angstrom": [10.5, 10.5, 30.0], "elements": "Si Si Si O Si O Si O O O O Si Si Si Si O O Si O Si Si O O Si O Si O O Si O O Si O Si O Si Si O Si Si Si O O O O O O O O Si O O O O Si O O O O O O O O O O O O O O O O O O Hf Hf O O O O O O O O O Hf O O O O O O O O Hf O O O Hf O Hf O O Hf O Hf Hf Hf O O O Hf O O Hf Hf O O Hf O O Hf Hf O O O Hf Hf O O Hf Hf O Hf O O O O Hf Hf O O Hf O O Ac O P O P O Ac O O O O Ac O P O O O O O Ac O P O O", "tags": "101111000111011101011101101001101000010001110000010101001001000001010111211112112111222122212111221211221122222222112222112121111211212112121221111111111111111111111111", "positions_angstrom": [[3.7, 5.42, 13.035], [4.583, 10.281, 6.135], [4.535, 6.092, 10.438], [6.878, 10.322, 11.118], [7.14, 9.517, 12.502], [8.427, 3.823, 10.058], [7.96, 3.932, 8.52], [3.571, 0.845, 5.377], [2.392, 4.998, 7.639], [1.513, 2.344, 11.67], [5.746, 6.848, 9.678], [7.636, 6.621, 12.987], [2.43, 1.911, 5.894], [2.798, 1.349, 11.445], [5.072, 2.948, 10.43], [2.902, 0.843, 9.883], [4.439, 0.126, 7.738], [1.124, 3.731, 12.44], [9.932, 1.533, 7.393], [8.9, 4.93, 11.117], [7.694, 1.271, 11.063], [4.329, 6.563, 11.969], [4.771, 2.489, 8.915], [9.829, 8.437, 12.252], [4.924, 4.535, 10.467], [3.667, 1.329, 8.539], [3.161, 6.408, 9.691], [2.744, 3.464, 5.465], [8.448, 7.494, 6.691], [6.78, 7.897, 12.372], [2.922, 0.134, 12.466], [3.612, 7.319, 6.422], [0.904, 3.418, 14.028], [7.721, 10.218, 5.953], [0.664, 5.128, 5.773], [2.115, 6.365, 8.47], [6.062, 6.389, 8.16], [8.179, 1.722, 12.502], [2.249, 4.91, 6.014], [8.604, 1.15, 8.247], [9.87, 1.815, 5.789], [3.154, 6.554, 14.088], [10.19, 8.412, 10.66], [8.874, 6.276, 10.175], [9.361, 3.34, 5.452], [0.924, 1.578, 5.324], [7.606, 2.42, 8.062], [9.434, 7.773, 7.969], [8.337, 8.736, 5.651], [9.893, 7.294, 9.462], [4.711, 6.505, 7.3], [6.514, 2.392, 10.8], [7.852, 10.403, 7.566], [6.184, 10.122, 13.646], [9.651, 4.77, 6.195], [9.295, 4.494, 7.768], [0.71, 6.434, 9.193], [6.132, 10.405, 5.608], [3.072, 6.178, 5.366], [9.231, 7.027, 12.769], [4.128, 8.732, 5.836], [7.008, 7.414, 7.385], [8.808, 6.131, 5.861], [6.715, 4.896, 8.15], [2.352, 7.602, 7.431], [8.77, 9.556, 12.69], [8.712, 0.802, 5.21], [2.377, 4.766, 12.324], [2.51, 1.845, 7.521], [8.776, 1.012, 9.848], [7.656, 5.191, 12.166], [4.816, 4.404, 13.488], [9.361, 1.862, 24.459], [1.101, 5.538, 18.81], [0.602, 10.453, 20.004], [2.196, 7.183, 17.759], [5.583, 1.685, 20.964], [9.331, 3.612, 22.505], [5.517, 5.241, 20.75], [2.472, 1.525, 16.252], [1.676, 8.848, 24.533], [6.411, 10.584, 19.108], [9.086, 10.583, 19.503], [0.865, 5.048, 16.78], [5.485, 5.35, 22.989], [9.364, 8.854, 24.469], [9.328, 10.601, 22.513], [9.709, 8.662, 15.496], [6.605, 3.603, 22.693], [4.115, 1.854, 24.471], [9.334, 7.112, 22.503], [8.261, 5.19, 20.154], [1.361, 7.106, 22.704], [2.519, 6.164, 15.951], [10.81, 3.725, 18.854], [10.686, 5.465, 20.814], [4.116, 8.845, 24.459], [8.075, 7.103, 24.085], [7.896, 2.603, 19.955], [10.741, 5.358, 22.99], [3.048, 4.317, 15.85], [9.963, 6.86, 18.523], [8.069, 3.607, 24.085], [4.082, 7.083, 22.511], [6.792, 4.2, 19.132], [4.321, 0.272, 20.053], [10.741, 8.853, 23.002], [4.075, 10.607, 22.514], [4.076, 3.594, 22.505], [4.114, 5.341, 24.465], [10.742, 1.855, 22.997], [1.674, 1.856, 24.527], [1.672, 5.356, 24.523], [8.072, 10.605, 24.093], [5.674, 7.244, 20.189], [10.615, 1.795, 20.889], [1.353, 3.605, 22.707], [2.826, 10.601, 24.102], [6.926, 8.851, 24.517], [1.354, 10.603, 22.719], [3.875, 3.549, 20.358], [9.676, 3.572, 20.389], [6.92, 5.354, 24.514], [3.004, 1.787, 20.3], [9.362, 5.362, 24.456], [9.259, 7.048, 20.364], [7.474, 0.712, 20.537], [2.58, 9.609, 19.7], [7.494, 7.863, 20.005], [2.824, 7.097, 24.096], [2.463, 9.177, 17.701], [2.794, 4.987, 19.653], [5.484, 1.855, 22.995], [0.695, 9.991, 18.007], [6.922, 1.86, 24.518], [5.12, 3.291, 18.867], [10.548, 8.733, 20.843], [5.492, 8.849, 22.992], [1.402, 3.215, 15.89], [6.6, 10.604, 22.708], [8.054, 3.853, 17.498], [2.825, 3.601, 24.094], [6.607, 7.1, 22.694], [5.199, 9.004, 20.933], [6.324, 2.575, 13.823], [3.899, 0.554, 18.008], [0.505, 8.223, 14.825], [10.006, 2.521, 16.516], [3.876, 0.892, 16.481], [4.834, 8.078, 18.446], [8.891, 6.094, 16.185], [6.125, 6.053, 18.184], [3.806, 9.909, 15.997], [0.614, 8.656, 13.304], [4.58, 6.909, 16.265], [8.352, 9.978, 17.33], [4.969, 1.664, 15.841], [8.532, 2.878, 16.344], [1.781, 8.73, 15.492], [0.58, 6.69, 14.934], [6.834, 7.996, 16.839], [10.295, 4.445, 11.791], [7.317, 6.412, 14.513], [4.01, 8.941, 13.64], [4.133, 2.306, 11.591], [5.586, 7.27, 17.331], [7.709, 1.598, 16.31], [8.29, 3.731, 15.094]]}, "run_times": ["melt and quench of 2 cells with the learned potential PET-MAD, 64 runs (168 atoms): 2,144 to 7,727 s each on 4 vCPUs (AMD EPYC, Intel Xeon).", "r²SCAN relaxation, 127 runs (168 atoms): 392 to 2,006 s each on 16 vCPUs (AMD EPYC, Intel Xeon).", "HSE06 single point, 4 runs (168 atoms): 931 to 1,715 s each on 16 vCPUs (AMD EPYC, Intel Xeon)."]}